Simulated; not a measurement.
{"material": "amorphous Si₀.₈Ga₀.₂O₁.₃₈N₀.₃₅ on Ga₂AsSb", "family": "amorphous insulators on silicon, germanium and other cubic channels", "design": {"channel": "Ga2AsSb", "host": "Si", "guest": "Ga", "share": 0.2, "nitrogen": 0.2}, "what": "one periodic stack of amorphous Si₀.₈Ga₀.₂O₁.₃₈N₀.₃₅ and Ga₂AsSb(001), with two interfaces", "formula": "Ga60As20N22O93Sb20Si48", "method": "A stack is periodic, with two abrupt interfaces on Ga₂AsSb(001), and has no native oxide, interlayer, hydrogen or fixed charge. Both of the channel's faces end in Ga. The insulator has just enough extra anions to take the electrons of the faces' cut bonds. The channel is an unstrained, ordered cell of eight atoms, and not a random alloy. The insulator was melted and quenched between the faces by the learned potential PET-MAD, with every mass set to 25 u, under restraints that keep the channel whole, its back bonds free of anions, the anions apart and the film unpolarised. Then r²SCAN relaxed it for up to about eight steps at one k-point, with the channel's inner planes held, and lined up the two sides by the potentials at their atoms. The insulator's edges are medians over 6 cells of the glass alone, which PET-MAD quenched and r²SCAN relaxed. They are from PBE0 with 1/ε∞ of exact exchange, in one snapshot of PET-MAD's zero-point and 300 K vibrations. The channel's edges are HSE06's at r²SCAN's lattice, with the valence edge raised as spin–orbit coupling raises r²SCAN's. The code is our DFT code, but for the channel's lattice and spin–orbit shift and the glass's ε∞, which are VASP's.", "check_against_measurements": {"summary": "This method failed its check, against internal photoemission from one group on 12 channels and photoemission from seven groups on silicon. Between channels, a change in the insulator's conduction edge over the channel's valence edge was 0.68 eV off (root mean square), where 0.5 was allowed and predicting no change gives 0.70. A change of insulator was 0.69 eV off for electrons, against 0.64, and 0.87 for holes, against 0.92. Without silica, both were about twice as far off as predicting no change. Against internal photoemission, the conduction edges of insulators other than silica lay 0.5 eV too low on silicon, on average, and 0.5 eV too high on germanium. Barriers for holes were 0.7 eV too high on average, and Al₂O₃'s and HfO₂'s on silicon 0.9 to 2.3 eV too high. Nine of the alloy channels weren't compared, SiGe among them. The channel's gap, which the barrier for electrons subtracts, is unchecked, as are the density, the permittivity and the bonds.", "properties": {}}, "caveats": ["The potential feels no long-range field, and it sets where the ions near the interface end up, and so the interface's dipole. Melting eight pairs again in r²SCAN moved their mean barriers by up to 0.7 eV, and the standard errors leave that out.", "A stack has a gap if r²SCAN gives it over 0.3 eV at its one k-point. The others are averaged in, and the mean is unsound if they are the majority.", "By our own rule, a cell is partly crystallised if its cations' strongest Bragg peak is over half a perfect crystal's. Glassy ones have 0.15 to 0.4 of it, and some lie between.", "The hybrid's gaps of these glasses can miss those of real films by about 2 eV either way. Silica's is 9.9 eV against a measured 8.9 (Afanas'ev and Stesmans, 2000)."], "this_stack": {"electron_barrier_ev": 3.196, "hole_barrier_ev": 3.183, "r2scan_gap_at_one_k_point_ev": 0.032}, "mean_of_all_stacks": {"electron_barrier_ev": 2.849, "hole_barrier_ev": 3.535, "percent_with_a_gap": 90.0}, "partly_crystallised": false, "strongest_bragg_peak_of_the_cations": 0.132, "mean_atom_of_the_channel_faces": {"bonds_to_insulator_anions": 1.938, "bonds_to_insulator_cations": 0.188, "bonds_along_the_face": 0.0, "share_with_under_four_bonds": 0.062}, "largest_force_left_ev_angstrom": 0.086, "quench_ps": 13.8, "structure_from_learned_potential": {"lattice_angstrom": [[11.814, 0.0, 0.0], [0.0, 11.814, 0.0], [0.0, 0.0, 33.856]], "sites_fractional": [["Ga", 0.9838, 0.9696, 0.4388], ["Ga", 0.2833, 0.2764, 0.4431], ["Ga", 0.0004, 0.4787, 0.4429], ["Ga", 0.3085, 0.7929, 0.4342], ["Ga", 0.4861, 0.0071, 0.4354], ["Ga", 0.7819, 0.2971, 0.4372], ["Ga", 0.5008, 0.4575, 0.439], ["Ga", 0.7644, 0.7749, 0.4317], ["As", 0.1353, 0.3786, 0.3955], ["Sb", 0.3634, 0.1309, 0.3904], ["As", 0.1347, 0.874, 0.3951], ["Sb", 0.3905, 0.6185, 0.3953], ["As", 0.6414, 0.3828, 0.3901], ["Sb", 0.875, 0.126, 0.3965], ["As", 0.6324, 0.892, 0.3911], ["Sb", 0.8843, 0.6204, 0.3957], ["Ga", 0.0155, 0.2508, 0.3526], ["Ga", 0.235, 0.9997, 0.3485], ["Ga", 0.0167, 0.7501, 0.3512], ["Ga", 0.2431, 0.5036, 0.3509], ["Ga", 0.514, 0.2517, 0.3501], ["Ga", 0.7474, 0.0093, 0.3483], ["Ga", 0.5174, 0.7524, 0.3509], ["Ga", 0.7474, 0.5093, 0.3478], ["As", 0.125, 0.125, 0.3053], ["Sb", 0.375, 0.375, 0.3053], ["As", 0.125, 0.625, 0.3053], ["Sb", 0.375, 0.875, 0.3053], ["As", 0.625, 0.125, 0.3053], ["Sb", 0.875, 0.375, 0.3053], ["As", 0.625, 0.625, 0.3053], ["Sb", 0.875, 0.875, 0.3053], ["Ga", 0.0087, 0.0, 0.2617], ["Ga", 0.2413, 0.25, 0.2617], ["Ga", 0.0087, 0.5, 0.2617], ["Ga", 0.2413, 0.75, 0.2617], ["Ga", 0.5087, 0.0, 0.2617], ["Ga", 0.7413, 0.25, 0.2617], ["Ga", 0.5087, 0.5, 0.2617], ["Ga", 0.7413, 0.75, 0.2617], ["As", 0.125, 0.375, 0.2181], ["Sb", 0.375, 0.125, 0.2181], ["As", 0.125, 0.875, 0.2181], ["Sb", 0.375, 0.625, 0.2181], ["As", 0.625, 0.375, 0.2181], ["Sb", 0.875, 0.125, 0.2181], ["As", 0.625, 0.875, 0.2181], ["Sb", 0.875, 0.625, 0.2181], ["Ga", 0.0087, 0.25, 0.1745], ["Ga", 0.2413, 0.0, 0.1745], ["Ga", 0.0087, 0.75, 0.1745], ["Ga", 0.2413, 0.5, 0.1745], ["Ga", 0.5087, 0.25, 0.1745], ["Ga", 0.7413, 0.0, 0.1745], ["Ga", 0.5087, 0.75, 0.1745], ["Ga", 0.7413, 0.5, 0.1745], ["As", 0.125, 0.125, 0.1309], ["Sb", 0.375, 0.375, 0.1309], ["As", 0.125, 0.625, 0.1309], ["Sb", 0.375, 0.875, 0.1309], ["As", 0.625, 0.125, 0.1309], ["Sb", 0.875, 0.375, 0.1309], ["As", 0.625, 0.625, 0.1309], ["Sb", 0.875, 0.875, 0.1309], ["Ga", 0.0148, 0.0038, 0.0864], ["Ga", 0.2484, 0.2427, 0.0866], ["Ga", 0.0017, 0.507, 0.0891], ["Ga", 0.25, 0.7411, 0.0874], ["Ga", 0.5029, 0.0092, 0.0897], ["Ga", 0.749, 0.2431, 0.0855], ["Ga", 0.5145, 0.4928, 0.0825], ["Ga", 0.7338, 0.7537, 0.0912], ["As", 0.128, 0.3809, 0.0501], ["Sb", 0.3927, 0.1313, 0.0401], ["As", 0.1376, 0.8737, 0.047], ["Sb", 0.3845, 0.6282, 0.0377], ["As", 0.6404, 0.3592, 0.0367], ["Sb", 0.8932, 0.1343, 0.0395], ["As", 0.615, 0.877, 0.0503], ["Sb", 0.8458, 0.6182, 0.0482], ["Ga", 0.9823, 0.334, 0.002], ["Ga", 0.2666, 0.9861, 0.003], ["Ga", 0.0112, 0.7353, 0.0183], ["Ga", 0.2233, 0.5102, 0.0051], ["Ga", 0.5665, 0.2037, 0.9894], ["Ga", 0.7543, 0.9737, 0.0119], ["Ga", 0.493, 0.7914, 0.9978], ["Ga", 0.7584, 0.4727, 0.9885], ["O", 0.8842, 0.3564, 0.8218], ["Si", 0.1183, 0.4386, 0.7434], ["O", 0.7114, 0.4968, 0.8177], ["O", 0.1898, 0.323, 0.6404], ["Si", 0.418, 0.7561, 0.6311], ["O", 0.4434, 0.0705, 0.5666], ["O", 0.4356, 0.9908, 0.7213], ["Si", 0.4348, 0.881, 0.9279], ["Si", 0.386, 0.8614, 0.7206], ["Ga", 0.3095, 0.4882, 0.7029], ["Si", 0.7907, 0.3912, 0.9078], ["Si", 0.7386, 0.4693, 0.6991], ["Si", 0.4115, 0.3247, 0.8596], ["O", 0.8705, 0.6562, 0.5074], ["O", 0.085, 0.2089, 0.9242], ["O", 0.3519, 0.1778, 0.7546], ["O", 0.5596, 0.1291, 0.7692], ["O", 0.2495, 0.0097, 0.603], ["O", 0.3661, 0.331, 0.8144], ["Si", 0.6401, 0.6811, 0.6667], ["O", 0.6557, 0.2882, 0.4738], ["Si", 0.9533, 0.2026, 0.9113], ["Si", 0.0979, 0.1521, 0.5027], ["O", 0.2192, 0.4349, 0.9587], ["O", 0.2958, 0.1113, 0.9217], ["Si", 0.5459, 0.113, 0.6525], ["O", 0.2705, 0.5797, 0.8996], ["Si", 0.6209, 0.7361, 0.9107], ["N", 0.8749, 0.8562, 0.4656], ["O", 0.5783, 0.5042, 0.4923], ["Si", 0.1414, 0.6346, 0.8912], ["Si", 0.86, 0.029, 0.7389], ["Si", 0.3095, 0.4584, 0.9236], ["Si", 0.9966, 0.4846, 0.5862], ["N", 0.6441, 0.8351, 0.8738], ["O", 0.0999, 0.5351, 0.7763], ["Si", 0.5054, 0.3353, 0.698], ["Si", 0.4637, 0.1169, 0.7351], ["Si", 0.4851, 0.6524, 0.7426], ["Si", 0.1605, 0.6609, 0.5016], ["Si", 0.839, 0.4822, 0.8332], ["O", 0.6662, 0.0992, 0.562], ["O", 0.0042, 0.4142, 0.5427], ["O", 0.74, 0.2971, 0.8771], ["N", 0.9233, 0.4727, 0.9838], ["N", 0.1918, 0.2596, 0.4898], ["Si", 0.8488, 0.7943, 0.9374], ["Si", 0.3848, 0.9926, 0.6009], ["O", 0.1378, 0.7607, 0.9061], ["O", 0.0168, 0.3472, 0.7433], ["Si", 0.9063, 0.3346, 0.5163], ["Si", 0.3551, 0.3095, 0.7683], ["Si", 0.6101, 0.9749, 0.8765], ["O", 0.745, 0.0105, 0.7647], ["O", 0.5692, 0.6487, 0.7053], ["O", 0.04, 0.9443, 0.5928], ["Si", 0.7535, 0.9296, 0.6611], ["O", 0.5425, 0.6934, 0.6322], ["N", 0.1114, 0.56, 0.6041], ["O", 0.0107, 0.2314, 0.6771], ["Ga", 0.5576, 0.4836, 0.9116], ["Si", 0.5317, 0.8181, 0.4867], ["Si", 0.1281, 0.0481, 0.5855], ["N", 0.8695, 0.8645, 0.5436], ["O", 0.9864, 0.2192, 0.5181], ["Si", 0.0009, 0.5771, 0.961], ["Si", 0.5206, 0.2421, 0.4839], ["N", 0.4902, 0.9994, 0.9049], ["N", 0.4616, 0.7876, 0.7558], ["O", 0.391, 0.8091, 0.6749], ["O", 0.889, 0.5721, 0.5808], ["O", 0.1016, 0.6153, 0.9935], ["O", 0.7456, 0.7037, 0.93], ["O", 0.1478, 0.0816, 0.5402], ["Si", 0.666, 0.0839, 0.7939], ["Si", 0.1635, 0.0958, 0.9333], ["Si", 0.9783, 0.8767, 0.7996], ["N", 0.5464, 0.805, 0.9472], ["Si", 0.0376, 0.6254, 0.8044], ["O", 0.5134, 0.1102, 0.475], ["Si", 0.428, 0.1298, 0.9105], ["O", 0.8391, 0.4956, 0.881], ["Si", 0.7886, 0.1312, 0.5436], ["Ga", 0.1257, 0.8077, 0.7097], ["O", 0.0737, 0.0594, 0.4694], ["Ga", 0.0575, 0.8765, 0.8838], ["Si", 0.772, 0.0392, 0.9405], ["N", 0.5333, 0.2736, 0.5355], ["O", 0.8867, 0.1126, 0.9391], ["O", 0.8813, 0.1664, 0.7338], ["O", 0.9127, 0.8321, 0.8987], ["O", 0.6815, 0.6327, 0.5457], ["O", 0.6549, 0.0275, 0.6566], ["O", 0.6272, 0.3927, 0.6929], ["Si", 0.6789, 0.5774, 0.7809], ["N", 0.4325, 0.8717, 0.4573], ["N", 0.9837, 0.3874, 0.6231], ["Si", 0.8228, 0.2481, 0.8425], ["O", 0.714, 0.7063, 0.7892], ["O", 0.6855, 0.0923, 0.9767], ["Si", 0.2444, 0.5873, 0.5866], ["O", 0.5435, 0.5724, 0.7758], ["O", 0.8304, 0.9131, 0.6222], ["O", 0.5192, 0.3998, 0.8681], ["O", 0.9024, 0.3245, 0.9257], ["O", 0.938, 0.7085, 0.9644], ["O", 0.4884, 0.2064, 0.9443], ["O", 0.3128, 0.4652, 0.5822], ["O", 0.8422, 0.3762, 0.6977], ["Si", 0.8102, 0.5845, 0.542], ["O", 0.9238, 0.1787, 0.8652], ["O", 0.7888, 0.4556, 0.5274], ["O", 0.7119, 0.0457, 0.8983], ["O", 0.837, 0.97, 0.6965], ["O", 0.2269, 0.6375, 0.5432], ["Ga", 0.6565, 0.3723, 0.5216], ["N", 0.2517, 0.849, 0.7421], ["O", 0.6178, 0.9085, 0.5048], ["O", 0.3075, 0.3626, 0.8894], ["O", 0.4609, 0.3622, 0.7432], ["O", 0.2519, 0.7204, 0.4754], ["O", 0.0618, 0.7567, 0.5096], ["N", 0.1092, 0.5353, 0.4825], ["O", 0.8775, 0.078, 0.5744], ["O", 0.7988, 0.2694, 0.5409], ["O", 0.329, 0.6839, 0.8261], ["O", 0.4909, 0.7143, 0.5166], ["O", 0.4157, 0.8586, 0.5988], ["O", 0.0244, 0.7494, 0.7838], ["N", 0.8983, 0.371, 0.4672], ["O", 0.6391, 0.7176, 0.4693], ["O", 0.7967, 0.0808, 0.4998], ["Si", 0.0609, 0.269, 0.6344], ["O", 0.1046, 0.6237, 0.8458], ["O", 0.0781, 0.1589, 0.608], ["O", 0.3722, 0.9009, 0.973], ["N", 0.6922, 0.4368, 0.9403], ["O", 0.9118, 0.5812, 0.8138], ["O", 0.3626, 0.8109, 0.897], ["O", 0.1026, 0.9962, 0.9114], ["O", 0.437, 0.1916, 0.8682], ["N", 0.514, 0.19, 0.6941], ["Si", 0.5983, 0.6326, 0.5072], ["Ga", 0.1455, 0.4, 0.5039], ["N", 0.1506, 0.5052, 0.7002], ["O", 0.6134, 0.0126, 0.8304], ["O", 0.7455, 0.5272, 0.7423], ["O", 0.1619, 0.0773, 0.9809], ["O", 0.7014, 0.804, 0.6706], ["Ga", 0.3268, 0.3786, 0.625], ["O", 0.3193, 0.6653, 0.6174], ["O", 0.7319, 0.5735, 0.6657], ["Ga", 0.3197, 0.7679, 0.7836], ["O", 0.8571, 0.872, 0.8207], ["Ga", 0.7287, 0.8007, 0.8291], ["O", 0.3618, 0.5977, 0.7334], ["Ga", 0.4045, 0.6795, 0.872], ["Si", 0.9044, 0.9447, 0.5833], ["Si", 0.9326, 0.2799, 0.7128], ["O", 0.4303, 0.4774, 0.944], ["Ga", 0.0934, 0.4821, 0.6519], ["O", 0.7476, 0.1807, 0.8115], ["Ga", 0.7692, 0.9308, 0.5038], ["O", 0.9642, 0.9638, 0.7614], ["O", 0.5542, 0.2039, 0.6153], ["Si", 0.5467, 0.1637, 0.5681], ["N", 0.4049, 0.4029, 0.67], ["O", 0.0523, 0.5578, 0.9179], ["Si", 0.9288, 0.7831, 0.5079], ["N", 0.8031, 0.9116, 0.9631], ["N", 0.5465, 0.6297, 0.8904], ["N", 0.4271, 0.3317, 0.4607], ["O", 0.436, 0.0369, 0.6424], ["O", 0.0705, 0.9127, 0.8319], ["O", 0.2424, 0.3763, 0.752]]}, "structure_after_r2scan": {"lattice_angstrom": [[11.814, 0.0, 0.0], [0.0, 11.814, 0.0], [0.0, 0.0, 33.856]], "sites_fractional": [["Ga", 0.9714, 0.9628, 0.438], ["Ga", 0.268, 0.2715, 0.4426], ["Ga", 0.9868, 0.4729, 0.4435], ["Ga", 0.2916, 0.7883, 0.4326], ["Ga", 0.4759, 0.001, 0.4342], ["Ga", 0.7654, 0.292, 0.4363], ["Ga", 0.4872, 0.4528, 0.4385], ["Ga", 0.7535, 0.7692, 0.4307], ["As", 0.1272, 0.3756, 0.395], ["Sb", 0.3556, 0.1287, 0.3896], ["As", 0.1254, 0.8714, 0.3938], ["Sb", 0.3841, 0.6147, 0.3948], ["As", 0.6305, 0.3811, 0.389], ["Sb", 0.8677, 0.1233, 0.3964], ["As", 0.6259, 0.889, 0.3904], ["Sb", 0.8776, 0.6166, 0.3955], ["Ga", 0.0109, 0.2466, 0.3526], ["Ga", 0.2302, 0.9963, 0.3481], ["Ga", 0.0112, 0.7454, 0.3507], ["Ga", 0.2388, 0.5001, 0.3508], ["Ga", 0.5087, 0.2478, 0.3499], ["Ga", 0.7436, 0.0068, 0.3481], ["Ga", 0.513, 0.7479, 0.3509], ["Ga", 0.7429, 0.5053, 0.3477], ["As", 0.125, 0.125, 0.3053], ["Sb", 0.375, 0.375, 0.3053], ["As", 0.125, 0.625, 0.3053], ["Sb", 0.375, 0.875, 0.3053], ["As", 0.625, 0.125, 0.3053], ["Sb", 0.875, 0.375, 0.3053], ["As", 0.625, 0.625, 0.3053], ["Sb", 0.875, 0.875, 0.3053], ["Ga", 0.0087, 0.0, 0.2617], ["Ga", 0.2413, 0.25, 0.2617], ["Ga", 0.0087, 0.5, 0.2617], ["Ga", 0.2413, 0.75, 0.2617], ["Ga", 0.5087, 0.0, 0.2617], ["Ga", 0.7413, 0.25, 0.2617], ["Ga", 0.5087, 0.5, 0.2617], ["Ga", 0.7413, 0.75, 0.2617], ["As", 0.125, 0.375, 0.2181], ["Sb", 0.375, 0.125, 0.2181], ["As", 0.125, 0.875, 0.2181], ["Sb", 0.375, 0.625, 0.2181], ["As", 0.625, 0.375, 0.2181], ["Sb", 0.875, 0.125, 0.2181], ["As", 0.625, 0.875, 0.2181], ["Sb", 0.875, 0.625, 0.2181], ["Ga", 0.0087, 0.25, 0.1745], ["Ga", 0.2413, 0.0, 0.1745], ["Ga", 0.0087, 0.75, 0.1745], ["Ga", 0.2413, 0.5, 0.1745], ["Ga", 0.5087, 0.25, 0.1745], ["Ga", 0.7413, 0.0, 0.1745], ["Ga", 0.5087, 0.75, 0.1745], ["Ga", 0.7413, 0.5, 0.1745], ["As", 0.125, 0.125, 0.1309], ["Sb", 0.375, 0.375, 0.1309], ["As", 0.125, 0.625, 0.1309], ["Sb", 0.375, 0.875, 0.1309], ["As", 0.625, 0.125, 0.1309], ["Sb", 0.875, 0.375, 0.1309], ["As", 0.625, 0.625, 0.1309], ["Sb", 0.875, 0.875, 0.1309], ["Ga", 0.0113, 0.0063, 0.0861], ["Ga", 0.2443, 0.247, 0.086], ["Ga", 0.9961, 0.5101, 0.0885], ["Ga", 0.2491, 0.7402, 0.0874], ["Ga", 0.496, 0.0154, 0.0887], ["Ga", 0.7479, 0.2435, 0.0847], ["Ga", 0.5115, 0.4935, 0.082], ["Ga", 0.7304, 0.7561, 0.0909], ["As", 0.1186, 0.382, 0.0489], ["Sb", 0.382, 0.1343, 0.0373], ["As", 0.1324, 0.8718, 0.0476], ["Sb", 0.3785, 0.627, 0.0363], ["As", 0.6351, 0.3582, 0.0364], ["Sb", 0.891, 0.1353, 0.0372], ["As", 0.6091, 0.8796, 0.0507], ["Sb", 0.8394, 0.6214, 0.0458], ["Ga", 0.9786, 0.3349, 0.9971], ["Ga", 0.2526, 0.9852, 0.0025], ["Ga", 0.0057, 0.7381, 0.0162], ["Ga", 0.2125, 0.5119, 0.0038], ["Ga", 0.5601, 0.2064, 0.9869], ["Ga", 0.7484, 0.9759, 0.0118], ["Ga", 0.488, 0.7948, 0.9986], ["Ga", 0.7494, 0.474, 0.9871], ["O", 0.8549, 0.3539, 0.8187], ["Si", 0.0948, 0.4332, 0.7411], ["O", 0.686, 0.4988, 0.8195], ["O", 0.1635, 0.318, 0.6392], ["Si", 0.392, 0.7514, 0.6318], ["O", 0.4213, 0.0639, 0.566], ["O", 0.4038, 0.9874, 0.7214], ["Si", 0.4233, 0.8804, 0.9298], ["Si", 0.3576, 0.8568, 0.7209], ["Ga", 0.2865, 0.4837, 0.7024], ["Si", 0.7693, 0.3809, 0.9083], ["Si", 0.7128, 0.4626, 0.699], ["Si", 0.3871, 0.3225, 0.8593], ["O", 0.8527, 0.6497, 0.5039], ["O", 0.0673, 0.2044, 0.9254], ["O", 0.3277, 0.1766, 0.7539], ["O", 0.5357, 0.1242, 0.7685], ["O", 0.2261, 0.0054, 0.602], ["O", 0.3436, 0.3304, 0.8137], ["Si", 0.6152, 0.6769, 0.6677], ["O", 0.6386, 0.2833, 0.4725], ["Si", 0.9369, 0.1955, 0.9105], ["Si", 0.0828, 0.144, 0.501], ["O", 0.195, 0.4357, 0.9574], ["O", 0.2858, 0.1212, 0.9285], ["Si", 0.5216, 0.1086, 0.6519], ["O", 0.2524, 0.5787, 0.8981], ["Si", 0.6068, 0.733, 0.9103], ["N", 0.863, 0.8507, 0.4642], ["O", 0.5609, 0.498, 0.4903], ["Si", 0.1251, 0.6363, 0.888], ["Si", 0.8337, 0.0235, 0.737], ["Si", 0.2862, 0.456, 0.9226], ["Si", 0.9757, 0.4781, 0.5841], ["N", 0.6186, 0.8297, 0.872], ["O", 0.0693, 0.5277, 0.774], ["Si", 0.4809, 0.3302, 0.6972], ["Si", 0.4382, 0.1129, 0.7349], ["Si", 0.4588, 0.649, 0.7433], ["Si", 0.1458, 0.6531, 0.5007], ["Si", 0.8142, 0.4785, 0.8336], ["O", 0.6437, 0.093, 0.5606], ["O", 0.9846, 0.4034, 0.5412], ["O", 0.7188, 0.2895, 0.8763], ["N", 0.9143, 0.4723, 0.98], ["N", 0.1754, 0.253, 0.4888], ["Si", 0.8367, 0.7943, 0.9362], ["Si", 0.3612, 0.9874, 0.6007], ["O", 0.1225, 0.7635, 0.9013], ["O", 0.9976, 0.3376, 0.7401], ["Si", 0.8899, 0.3239, 0.5144], ["Si", 0.3329, 0.3082, 0.7678], ["Si", 0.5902, 0.9704, 0.8761], ["O", 0.7188, 0.0056, 0.7627], ["O", 0.546, 0.6471, 0.7068], ["O", 0.0168, 0.9388, 0.5925], ["Si", 0.728, 0.9244, 0.6595], ["O", 0.5164, 0.6887, 0.6334], ["N", 0.0906, 0.5531, 0.6014], ["O", 0.9811, 0.2231, 0.6742], ["Ga", 0.5379, 0.4773, 0.9123], ["Si", 0.5158, 0.8109, 0.4834], ["Si", 0.1047, 0.0424, 0.5845], ["N", 0.8518, 0.8559, 0.5422], ["O", 0.9677, 0.2083, 0.5146], ["Si", 0.9902, 0.5789, 0.9587], ["Si", 0.5044, 0.2362, 0.4828], ["N", 0.4712, 0.9983, 0.9044], ["N", 0.4373, 0.786, 0.7557], ["O", 0.3616, 0.8052, 0.6753], ["O", 0.871, 0.5679, 0.5773], ["O", 0.0923, 0.6184, 0.9907], ["O", 0.7358, 0.7031, 0.9261], ["O", 0.1258, 0.0703, 0.5386], ["Si", 0.6429, 0.0791, 0.7932], ["Si", 0.151, 0.0916, 0.9306], ["Si", 0.95, 0.8693, 0.7975], ["N", 0.5386, 0.8062, 0.9473], ["Si", 0.0132, 0.6186, 0.8032], ["O", 0.4962, 0.1046, 0.4738], ["Si", 0.4137, 0.1308, 0.9109], ["O", 0.8215, 0.4833, 0.8812], ["Si", 0.7657, 0.124, 0.542], ["Ga", 0.0931, 0.7846, 0.7225], ["O", 0.0657, 0.0549, 0.4659], ["Ga", 0.0425, 0.8816, 0.881], ["Si", 0.7569, 0.0317, 0.9393], ["N", 0.5151, 0.2667, 0.534], ["O", 0.8769, 0.0953, 0.935], ["O", 0.8571, 0.1601, 0.7322], ["O", 0.8996, 0.8428, 0.8984], ["O", 0.6644, 0.6298, 0.5426], ["O", 0.6298, 0.022, 0.6546], ["O", 0.6033, 0.3853, 0.6904], ["Si", 0.6513, 0.5718, 0.7811], ["N", 0.4173, 0.8654, 0.454], ["N", 0.9595, 0.3827, 0.6209], ["Si", 0.8023, 0.244, 0.8414], ["O", 0.6881, 0.7021, 0.7861], ["O", 0.6771, 0.0924, 0.9753], ["Si", 0.2246, 0.5812, 0.5857], ["O", 0.5154, 0.5685, 0.7766], ["O", 0.8032, 0.9061, 0.6201], ["O", 0.4955, 0.3964, 0.8681], ["O", 0.8771, 0.3106, 0.9274], ["O", 0.9271, 0.7093, 0.962], ["O", 0.487, 0.21, 0.9406], ["O", 0.2918, 0.4583, 0.5815], ["O", 0.8187, 0.3717, 0.6968], ["Si", 0.7919, 0.5787, 0.5388], ["O", 0.9089, 0.1816, 0.8636], ["O", 0.7689, 0.4498, 0.5247], ["O", 0.6952, 0.0374, 0.8972], ["O", 0.8124, 0.9668, 0.6942], ["O", 0.2146, 0.6327, 0.5419], ["Ga", 0.6381, 0.3657, 0.5212], ["N", 0.2272, 0.8398, 0.7447], ["O", 0.6033, 0.9017, 0.5], ["O", 0.2813, 0.3614, 0.888], ["O", 0.4395, 0.3587, 0.7426], ["O", 0.2324, 0.7097, 0.4718], ["O", 0.0461, 0.7486, 0.5085], ["N", 0.0949, 0.5263, 0.4829], ["O", 0.8549, 0.0694, 0.5721], ["O", 0.7808, 0.2619, 0.5388], ["O", 0.3133, 0.6905, 0.8297], ["O", 0.4733, 0.7085, 0.5131], ["O", 0.3914, 0.8531, 0.5991], ["O", 0.9987, 0.7415, 0.7795], ["N", 0.8827, 0.3647, 0.4656], ["O", 0.6218, 0.7092, 0.4658], ["O", 0.7748, 0.0746, 0.498], ["Si", 0.0348, 0.2637, 0.6325], ["O", 0.0892, 0.6221, 0.8422], ["O", 0.0544, 0.1562, 0.6047], ["O", 0.3666, 0.902, 0.9752], ["N", 0.6727, 0.4287, 0.9409], ["O", 0.8881, 0.5792, 0.815], ["O", 0.3459, 0.8068, 0.9018], ["O", 0.1104, 0.0088, 0.897], ["O", 0.4094, 0.1887, 0.8676], ["N", 0.4892, 0.1843, 0.6935], ["Si", 0.581, 0.6269, 0.5045], ["Ga", 0.1307, 0.3919, 0.5052], ["N", 0.1271, 0.502, 0.6983], ["O", 0.5909, 0.0083, 0.8297], ["O", 0.7155, 0.5149, 0.7431], ["O", 0.1348, 0.0437, 0.9752], ["O", 0.6764, 0.8, 0.6699], ["Ga", 0.3024, 0.3712, 0.6246], ["O", 0.296, 0.6589, 0.6176], ["O", 0.7065, 0.5694, 0.6665], ["Ga", 0.3042, 0.7752, 0.7882], ["O", 0.8304, 0.8617, 0.8185], ["Ga", 0.6992, 0.7942, 0.8271], ["O", 0.3373, 0.5959, 0.7319], ["Ga", 0.3874, 0.6773, 0.8763], ["Si", 0.8817, 0.9369, 0.5824], ["Si", 0.9082, 0.2732, 0.711], ["O", 0.407, 0.4715, 0.9431], ["Ga", 0.0702, 0.4764, 0.65], ["O", 0.7293, 0.1723, 0.8106], ["Ga", 0.7548, 0.924, 0.5021], ["O", 0.9368, 0.9539, 0.7587], ["O", 0.5309, 0.1985, 0.6144], ["Si", 0.5244, 0.1577, 0.5674], ["N", 0.3794, 0.3966, 0.6696], ["O", 0.0359, 0.5613, 0.9146], ["Si", 0.9135, 0.7755, 0.5067], ["N", 0.7862, 0.9065, 0.963], ["N", 0.5305, 0.6248, 0.8922], ["N", 0.4133, 0.3248, 0.4579], ["O", 0.4107, 0.0335, 0.642], ["O", 0.0468, 0.9032, 0.8277], ["O", 0.2212, 0.3761, 0.7506]]}, "definitions": "The barrier for holes is the channel's valence edge less the insulator's, and that for electrons is the insulator's conduction edge less the channel's. By our own rule, the glass's valence edge passes over one filled level for every 20 anions, which in oxides usually puts it 0.2 to 0.7 eV under the highest, and with nitrogen can put it further. Its conduction edge passes over up to as many empty levels that are spread over fewer than ten atoms.", "run_times": ["r²SCAN and HSE06 on the channel's crystal in our DFT code (8 atoms): 91 s on 16 vCPUs (AMD EPYC).", "melt, quench and vibrations of the glass with PET-MAD, 6 runs (120 atoms): 1,147 to 1,505 s each on 4 vCPUs (Intel Xeon).", "r²SCAN relaxation of the glass in our DFT code, 6 runs (120 atoms): 167 to 395 s each on 16 vCPUs (AMD EPYC).", "levels of the glass in our DFT code, once with HSE06 and twice with dielectric-dependent PBE0, 6 runs (120 atoms): 233 to 493 s each on 16 vCPUs (AMD EPYC, Intel Xeon).", "melt and quench of the insulator on the channel with PET-MAD, 10 runs (263 atoms): 577 to 1,723 s each on 16 vCPUs (AMD EPYC, Intel Xeon).", "r²SCAN relaxation of the stack in our DFT code, 10 runs (263 atoms): 332 to 849 s each on 16 vCPUs (Intel Xeon)."]}